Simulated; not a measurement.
{"formula": "SrIn2O4", "space_group": "Pnma", "property": "point defect", "of": {"defect": "Cl on O's site", "site": ["O", "4c", 0.4773, 0.25, 0.2828]}, "method": {"name": "HSE06 supercell at one k-point, with the atoms relaxed from where r²SCAN left them after a search in PBEsol, and corrected for its size, with r²SCAN's changes of energy in a larger supercell of 168 atoms", "program": "VASP 6.6.1, with our DFT code for the band gap and the permittivities, and pydefect 0.10.1 for the correction", "known_error": "Twenty donors' levels were 0.13 eV from measured ones on average, but the eight deeper than 0.1 eV were 0.3 off and the worst 1.2; those tests had no larger supercell and no relaxation in the hybrid."}, "notes": ["Only the nearest neighbours are listed, so longer bonds may be left out. An element's sites are numbered in the order in which the structure lists them.", "The remaining notes are on the crystal's structure and ground state.", "The gap in r²SCAN is typically 20 to 30% too narrow, by our tests."], "caution": "Some of these results are doubtful; see the notes after them.", "structure": {"cell": {"a": 9.85, "b": 3.276, "c": 11.531}, "sites": [["Sr", "4c", 0.2442, 0.25, 0.1526], ["In", "4c", 0.0695, 0.25, 0.3887], ["In", "4c", 0.0812, 0.25, 0.8939], ["O", "4c", 0.0805, 0.25, 0.5745], ["O", "4c", 0.2933, 0.25, 0.8334], ["O", "4c", 0.3792, 0.25, 0.5211], ["O", "4c", 0.4773, 0.25, 0.2828]], "relaxed_in": "r²SCAN", "starting_structure": "a measured one from the Crystallography Open Database"}, "values": {"host_band_gap_eV": 3.48, "stable_charges": [1, 0], "further_charges_may_be_stable": true, "transition_levels": [{"charges": "+1/0", "above_valence_band_eV": 3.46, "below_conduction_band_eV": 0.02, "kind": "shallow donor"}]}, "ground_state": {"method": "r²SCAN", "program": "our DFT code", "energy_above_hull_meV_per_atom": 0, "magnetic_order": "none"}, "notes_on_the_results": {"notes": ["Charges from +1 to −1 were calculated, in a supercell of 84 atoms whose images lie 9.8 Å apart. There, at one mean-value k-point, away from Γ, VASP relaxed 38 defect structures with PBEsol, and then, with r²SCAN, the best at each charge that the defect held. A relaxation stops, often at its first step in the second functional, once it is predicted to gain under 4 meV more in the first or 8 meV in the second, and that gain is counted. One that runs out of steps may have up to 50 meV left. The size correction (after Kumagai and Oba) uses a static permittivity of 12.5 to 14.5 by axis. Each of three sites of O had its own search through the charges. The numbers here are for the site O4, on which the defect costs least in r²SCAN, to within 0.05 eV, at a charge of +1. Of the four sites that O has, only three were calculated.", "VASP then relaxed the perfect cell and two of the defect's structures in HSE06, on the same lattice. The perfect cell's atoms moved by up to 0.01 Å, which gained 0.02 eV, and the defect's structures were given the same moves beforehand. The valence-band top is the perfect cell's highest level, moved by r²SCAN's step from its k-point to the true top. The gap of 3.48 eV is HSE06's by our DFT code on r²SCAN's structure, plus the 0.02 eV by which relaxing widened it at the cell's k-point.", "With r²SCAN, VASP also relaxed the states that are stable or nearly so in a larger supercell, of 168 atoms whose images lie 13.9 Å apart, and corrected them likewise. That changed their energies by −0.05 eV at +1. HSE06 wasn't run in that cell, and its energies at those charges are given the same changes.", "As the Fermi level rises through the gap, the defect's charge goes from +1 to 0. (+1/0) is shallow: no deeper state of its electron was found, and a hydrogen-like model with a calculated band mass of 0.27 free-electron masses binds it by roughly 0.021 eV. No negative state was found to be stable in the gap.", "Counting from the valence-band top, the study from r²SCAN's energies, in HSE06's gap of 3.46 eV on r²SCAN's structure, has (+1/0) shallow, about 0.021 eV from the conduction-band bottom by a hydrogen-like model.", "At a charge of +1, it has 3 In at 2.48 Å, 2 Sr at 2.84 Å and 3 O at 2.91 to 3.01 Å, where O had 3 In at 2.16 Å, 2 Sr at 2.74 Å and 3 O at 2.90 to 2.97 Å.", "In HSE06 some of the charge is in a band at a charge of 0, so that state is left out.", "The defect's own relaxation in HSE06 gained 0.01 eV at +1.", "At a charge of −1 the extra electrons spread widely from each of the search's usual starting structures that settled in PBEsol, whose conduction band lies too low. So four distorted starting structures were relaxed again at a k-point where that band lies 1.25 eV higher. None gave a settled structure with those electrons localised in the gap. A DX centre isn't ruled out.", "The levels on the other sites are only for information, and are from r²SCAN's energies in the first supercell, counted from HSE06's valence-band top. On O2 it costs 0.06 eV more in mid-gap, and has (+1/0) shallow, about 0.021 eV from the conduction-band bottom by a hydrogen-like model. On O1 it costs 0.36 eV more in mid-gap, and has (+1/0) shallow, about 0.021 eV from the conduction-band bottom by a hydrogen-like model.", "These further numbers aren't settled. A state at a charge of 0 isn't counted, since some of the charge is in a band. If it is counted, then by HSE06's own states, at +1 and 0, (+1/0) lies 0.54 eV inside the conduction band. The energy of so spread an electron depends on the cell. At its one k-point, the perfect crystal's lowest empty level lies 0.75 eV above the conduction-band bottom, and the electron gains up to 0.12 eV by exchange with itself.", "A shallow level's depth isn't the hybrid's own, since the model takes its mass and permittivity from the study in r²SCAN. HSE06 often makes so wide a gap too narrow, by a few tenths of an eV or, in the widest, by over 2 eV, so levels may lie further from one edge or both than is given, and one just inside the true gap may be missed."]}, "run_times": {"this_property": ["Our DFT code, r²SCAN single point (28 atoms, 24 k-points): 14 s on 4 vCPUs (Intel Xeon 6975P-C).", "Our DFT code, HSE06 single point with band energies (28 atoms, 24 k-points, bands at 7 k-points): 2.5 min on 16 vCPUs (AMD EPYC).", "Our DFT code, r²SCAN single point with band energies (28 atoms, 81 k-points, bands at 4 k-points): 41 s on 4 vCPUs (Intel Xeon Platinum 8259CL).", "Our DFT code, r²SCAN DFPT Γ-point phonons, permittivity and Born charges with their ground state (28 atoms, 48 k-points, further k-points of its own for the field's response): 22 min on 4 vCPUs (Intel Xeon Platinum 8259CL).", "pydefect, finite-size charge corrections, 38 runs: 2 to 3 s each on 4 vCPUs, summing to 1.8 min.", "Its runs, timed or not, include those on the perfect crystal, and the semilocal search for the defect's structures."]}}